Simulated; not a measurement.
{"formula": "ZnS", "space_group": "F-43m", "property": "a dopant's or impurity's charge states, levels and formation energy", "of": {"defect": "Pb on Zn's site"}, "series": ["Guests on Zn's site in ZnS (F-43m)", "Pb on Zn's site in different crystals"], "results": {"r²SCAN": {"method": {"name": "r²SCAN supercell at one k-point, searched from several starting structures in PBEsol, corrected for its size, and set against HSE06's band edges, with the energies of the states that are stable or nearly so from a larger supercell of 128 atoms", "program": "VASP 6.6.1 for the supercells and the alignment of the band edges, and our DFT code for the host's permittivities, gap in HSE06 and competing phases, with our own scripts for the search, the relaxations and the size correction", "known_error": "As it's run here, against 16 measured levels of s and p elements on a site (12 in Si or Ge), this method was 0.09 eV off on average, or 7% of the gap (34% at worst), where guessing mid-gap is 31% off. That passed our mark. It gave no value for 2 more. The tests of the method as it's run here weren't blind: the calculation, and our rules for which values count, were refined after results on those cases had been seen, though nothing was fitted to them. Formation energies were checked only for 8 interstitial 3d metals in Si, and were 0.43 eV (16%) from measured ones on average, and mostly too low.", "formation_energies": "They are VASP's, all raised by 0.02 eV, which is our DFT code's difference from it on single points at a charge of 0, each with its own elements. That is because VASP's PAW files here are lighter."}, "values": {"host_band_gap_in_HSE06_eV": 3.38, "stable_charges": [2, 1, 0], "further_charges_may_be_stable": true, "transition_levels": [{"charges": "+2/+1", "above_valence_band_eV": 0.55, "below_conduction_band_eV": 2.82}, {"charges": "+1/0", "above_valence_band_eV": 1.18, "below_conduction_band_eV": 2.19}], "formation_energy_with_fermi_level_at_valence_band_top_eV": {"+2": -0.1, "+1": 0.45, "0": 1.64}, "formation_energy_with_fermi_level_in_mid_gap_eV": 1.64, "growth_for_these_energies": {"favours_the_defect": "most", "chemical_potentials_from_elements_at_0_K_eV": {"Pb": -1.32, "Zn": -1.97}, "in_equilibrium_with": ["solid PbS from the Materials Project"]}, "unpaired_electrons": {"+2": 0, "+1": 1, "0": 0}}, "bader_charges": {"method": "Bader's partition of r²SCAN's density in our DFT code, on VASP's structures and spins, in units of e. They are usually much smaller than formal charges.", "by_the_cell's_charge": {"+2": {"guest": 1.27, "atom_that_it_replaces": 0.97, "nearest_neighbours": [{"element": "S", "count": 4, "mean_charge": -0.8, "in_the_perfect_crystal": -0.97}]}, "+1": {"guest": 1.11, "atom_that_it_replaces": 0.97, "nearest_neighbours": [{"element": "S", "count": 4, "mean_charge": -0.88, "in_the_perfect_crystal": -0.97}]}, "0": {"guest": 1.0, "atom_that_it_replaces": 0.97, "nearest_neighbours": [{"element": "S", "count": 4, "mean_charge": -0.98, "in_the_perfect_crystal": -0.97}]}}}, "second_code": {"method": "Our DFT code repeated the stable states in r²SCAN as single points on VASP's structures and spins, with its own PAW files and its own energies of the elements. It then searched each for a lower electronic state, with the spin free and the atoms held. The structures, the band edges, any change in a larger supercell and any hydrogen-like estimate are taken from the first calculation, so those aren't checked.", "levels_above_valence_band": {"(+2/+1)": {"VASP_eV": 0.55, "dft_eV": 0.56, "difference_as_percent_of_the_gap": 0.1}, "(+1/0)": {"VASP_eV": 1.18, "dft_eV": 1.19, "difference_as_percent_of_the_gap": 0.1}}, "formation_energy_from_the_elements_in_mid_gap": {"VASP_eV": 2.25, "dft_eV": 2.28, "difference_as_percent": 1.1}, "search_by_charge": {"+2": "It found no state more than 0.05 eV lower.", "+1": "It found no state more than 0.05 eV lower.", "0": "It found no state more than 0.05 eV lower."}}, "g0w0": {"method": "Our DFT code ran G₀W₀ from r²SCAN, without spin–orbit coupling, on the host's own cell, with a k-mesh of 4×4×4, and on the defect's closed shells, with the supercell's 54 sites and one k-point. A closed shell's quasiparticle gives the level with the atoms held, and our own code corrects that for the cell's size, taking its charge as a point. VASP's energy of the relaxation that follows is added where an electron leaves, and subtracted where one arrives. A level that takes several electrons at once is the mean of its steps. These levels weren't converged in the cell's size or checked against measurements, and a d or f level can depend strongly on the functional from which G₀W₀ starts.", "host's_gap_eV": 3.76, "levels": {"(+2/+1)": {"r²SCAN's_level_as_percent_of_HSE06's_gap": 16, "G₀W₀'s_level_above_its_valence_band_eV": 0.75, "as_percent_of_its_gap": 20, "steps": [{"from_charge": 2, "to_charge": 1, "G₀W₀'s_level_with_the_atoms_held_eV": 1.31, "r²SCAN's_relaxation_energy_eV": 0.48, "change_in_a_larger_supercell_eV": -0.09}]}, "(+1/0)": {"r²SCAN's_level_as_percent_of_HSE06's_gap": 35, "G₀W₀'s_level_above_its_valence_band_eV": 1.36, "as_percent_of_its_gap": 36, "steps": [{"from_charge": 0, "to_charge": 1, "G₀W₀'s_level_with_the_atoms_held_eV": 1.07, "r²SCAN's_relaxation_energy_eV": 0.4, "change_in_a_larger_supercell_eV": -0.12}]}}}}, "HSE06": {"method": {"name": "HSE06 supercell at one k-point, with the atoms relaxed from where r²SCAN left them after a search in PBEsol, and corrected for its size, with r²SCAN's changes of energy in a larger supercell of 128 atoms", "program": "Our DFT code, after the semilocal runs in VASP 6.6.1, with our own scripts for the search, the relaxations and the size correction", "known_error": "As it's run here, against 18 measured levels of s and p elements on a site (13 in Si or Ge), this method was 0.08 eV off on average, or 9% of the gap (36% at worst), and mostly too high, where guessing mid-gap is 32% off. That passed our mark. The tests of the method as it's run here weren't blind: the calculation, and our rules for which values count, were refined after results on those cases had been seen, though nothing was fitted to them."}, "values": {"host_band_gap_eV": 3.38, "stable_charges": [2, 1, 0], "further_charges_may_be_stable": true, "transition_levels": [{"charges": "+2/+1", "above_valence_band_eV": 0.65, "below_conduction_band_eV": 2.73}, {"charges": "+1/0", "above_valence_band_eV": 1.2, "below_conduction_band_eV": 2.18}], "capture_of_a_carrier": {"charge_before": 1, "captures": "electron", "zero_phonon_line_eV": 2.18, "relaxation_energy_eV": 0.46, "mean_phonon_energy_meV": 37, "huang_rhys_factor": 12.4, "classical_barrier_to_nonradiative_capture_eV": 1.58, "emission_peak_if_radiative_eV": 1.71, "emission_width_at_300_K_eV": 0.39}}}, "DD-RSH-CAM": {"method": {"name": "DD-RSH-CAM supercell at one k-point, with the atoms relaxed from where r²SCAN left them after a search in PBEsol, and corrected for its size, with r²SCAN's changes of energy in a larger supercell of 128 atoms", "program": "Our DFT code, after the semilocal runs in VASP 6.6.1, with our own scripts for the search, the relaxations and the size correction", "known_error": "As it's run here, against 16 measured levels of s and p elements on a site (13 in Si or Ge), this method was 0.10 eV off on average, or 10% of the gap (42% at worst), and mostly too high, where guessing mid-gap is 31% off. That passed our mark. It gave no value for 2 more. The tests of the method as it's run here weren't blind: the calculation, and our rules for which values count, were refined after results on those cases had been seen, though nothing was fitted to them."}, "values": {"host_band_gap_eV": 4.09, "stable_charges": [2, 1, 0], "further_charges_may_be_stable": true, "transition_levels": [{"charges": "+2/+1", "above_valence_band_eV": 1.17, "below_conduction_band_eV": 2.92}, {"charges": "+1/0", "above_valence_band_eV": 1.7, "below_conduction_band_eV": 2.39}], "capture_of_a_carrier": {"charge_before": 1, "captures": "electron", "zero_phonon_line_eV": 2.39, "relaxation_energy_eV": 0.5, "mean_phonon_energy_meV": 37, "huang_rhys_factor": 13.5, "classical_barrier_to_nonradiative_capture_eV": 1.79, "emission_peak_if_radiative_eV": 1.89, "emission_width_at_300_K_eV": 0.41}}}}, "formation_energy_from_the_elements_in_mid_gap": {"about": "The guest comes from its element at 0 K, and any atom that it replaces returns to its own, so no compound limits their chemical potentials. The Fermi level is in the middle of HSE06's gap, and each method has its own lowest charge there. The elements have r²SCAN's structures and magnetic orders in each method, but for weak moments and moves worth under 0.05 eV, and any change that r²SCAN found in a larger supercell is added in each. Unless it's noted otherwise, the r²SCAN and rev-vdW-DF2 values are VASP's, shifted by our DFT code's difference from it on single points in r²SCAN. The HSE06 value comes from the same code and supercells as its levels, with no dispersion forces. The rev-vdW-DF2 value comes from single points in VASP on r²SCAN's structures and spins, at each charge within 0.5 eV of the lowest in r²SCAN. HSE06's and rev-vdW-DF2's formation energies haven't been checked against measurements.", "r²SCAN": {"program": "VASP, shifted towards our DFT code", "charge": 0, "energy_eV": 2.28}, "HSE06": {"program": "our DFT code", "charge": 0, "energy_eV": 2.58, "by_charge_with_fermi_level_at_valence_band_top_eV": {"+2": 0.73, "+1": 1.38, "0": 2.58}}, "rev-vdW-DF2": {"program": "VASP, shifted towards our DFT code", "charge": 0, "energy_eV": 2.2}, "agreement": {"on_the_sign": "they agree", "spread_eV": 0.38, "spread_as_percent_of_the_mean_size": 16}}, "explaining_quantities": {"about": "These are for the first supercell, and the charges that came out stable, except those whose energy is only an estimate. Each functional relaxes from the last one's structure, and stops once it's predicted to gain under 8 meV more (16 in r²SCAN, after its first step), so distances may be a few hundredths of an Å off its own minimum, or still the last one's. One k-point can split bonds that should be equal, by as much as 6% for a soft centre in a narrow gap, and so a splitting of that size doesn't show a real distortion. A guest's move off its site may be false too. Orbitals are Kohn–Sham ones at the supercell's one k-point, which misses the band edges, and count from that functional's own valence-band top with no correction for the cell's charge, so they aren't transition levels. The nearest atoms needn't all be bonded.", "host_band_edges_on_r²SCAN's_structure_with_the_mean_potentials_aligned": {"r²SCAN": {"valence_band_top_eV": 0.0, "conduction_band_bottom_eV": 2.7}, "HSE06": {"valence_band_top_eV": -0.45, "conduction_band_bottom_eV": 2.92}}, "host_static_permittivity_in_r²SCAN_principal_values": [8.5, 8.5, 8.5], "r²SCAN": {"moments_and_shares": "within VASP's atomic spheres", "nearest_atoms_of_the_replaced_atom_Å": {"S": [2.33, 2.33, 2.34, 2.34]}, "by_charge": {"+2": {"nearest_atoms_Å": {"S": [2.51, 2.52, 2.52, 2.52]}, "guest_off_its_site_Å": 0.06, "largest_move_of_a_host_atom_Å": 0.22, "the_cell's_moment_μB": 0, "highest_filled_orbital": {"eV": -0.17, "percent_on_the_guest": 0}, "lowest_empty_orbital": {"eV": 0.91, "percent_on_the_guest": 26}}, "+1": {"nearest_atoms_Å": {"S": [2.6, 2.6, 2.61, 2.61]}, "guest_off_its_site_Å": 0.05, "largest_move_of_a_host_atom_Å": 0.31, "the_cell's_moment_μB": 1, "moment_on_the_guest_μB": 0.13, "highest_filled_orbital": {"eV": 0.64, "percent_on_the_guest": 23}, "lowest_empty_orbital": {"eV": 1.19, "percent_on_the_guest": 25}}, "0": {"no_atom_moved_in_this_functional": true, "nearest_atoms_Å": {"S": [2.7, 2.71, 2.71, 2.72]}, "guest_off_its_site_Å": 0.2, "largest_move_of_a_host_atom_Å": 0.5, "the_cell's_moment_μB": 0, "highest_filled_orbital": {"eV": 0.93, "percent_on_the_guest": 21}, "lowest_empty_orbital": {"eV": 3.53, "percent_on_the_guest": 9}}}}, "HSE06": {"moments_and_shares": "Hirshfeld's and Voronoi's, in our DFT code", "nearest_atoms_of_the_replaced_atom_Å": {"S": [2.33, 2.33, 2.34, 2.34]}, "by_charge": {"+2": {"nearest_atoms_Å": {"S": [2.5, 2.5, 2.5, 2.5]}, "guest_off_its_site_Å": 0.05, "largest_move_of_a_host_atom_Å": 0.2, "the_cell's_moment_μB": 0, "highest_filled_orbital": {"eV": -0.21, "percent_on_the_guest": 0}, "lowest_empty_orbital": {"eV": 1.71, "percent_on_the_guest": 22}}, "+1": {"nearest_atoms_Å": {"S": [2.59, 2.6, 2.61, 2.61]}, "guest_off_its_site_Å": 0.04, "largest_move_of_a_host_atom_Å": 0.3, "the_cell's_moment_μB": 1, "moment_on_the_guest_μB": 0.15, "highest_filled_orbital": {"eV": 0.89, "percent_on_the_guest": 20}, "lowest_empty_orbital": {"eV": 1.89, "percent_on_the_guest": 20}}, "0": {"nearest_atoms_Å": {"S": [2.69, 2.69, 2.7, 2.7]}, "guest_off_its_site_Å": 0.2, "largest_move_of_a_host_atom_Å": 0.48, "the_cell's_moment_μB": 0, "highest_filled_orbital": {"eV": 1.14, "percent_on_the_guest": 18}, "lowest_empty_orbital": {"eV": 4.24, "percent_on_the_guest": 12}}}}, "DD-RSH-CAM": {"moments_and_shares": "Hirshfeld's and Voronoi's, in our DFT code", "nearest_atoms_of_the_replaced_atom_Å": {"S": [2.33, 2.33, 2.34, 2.34]}, "by_charge": {"+2": {"nearest_atoms_Å": {"S": [2.48, 2.48, 2.49, 2.49]}, "guest_off_its_site_Å": 0.05, "largest_move_of_a_host_atom_Å": 0.19, "the_cell's_moment_μB": 0, "highest_filled_orbital": {"eV": -0.23, "percent_on_the_guest": 0}, "lowest_empty_orbital": {"eV": 2.5, "percent_on_the_guest": 23}}, "+1": {"nearest_atoms_Å": {"S": [2.59, 2.59, 2.6, 2.6]}, "guest_off_its_site_Å": 0.04, "largest_move_of_a_host_atom_Å": 0.29, "the_cell's_moment_μB": 1, "moment_on_the_guest_μB": 0.16, "highest_filled_orbital": {"eV": 1.13, "percent_on_the_guest": 21}, "lowest_empty_orbital": {"eV": 2.67, "percent_on_the_guest": 21}}, "0": {"nearest_atoms_Å": {"S": [2.68, 2.69, 2.69, 2.69]}, "guest_off_its_site_Å": 0.23, "largest_move_of_a_host_atom_Å": 0.49, "the_cell's_moment_μB": 0, "highest_filled_orbital": {"eV": 1.38, "percent_on_the_guest": 19}, "lowest_empty_orbital": {"eV": 4.91, "percent_on_the_guest": 17}}}}}, "structure": {"host": {"relaxed_in": "r²SCAN", "relaxed_by": "our DFT code", "cell": {"a": 5.39}, "sites": [["Zn", "4a", 0, 0, 0], ["S", "4c", 0.25, 0.25, 0.25]], "starting_structure": "a measured one from the Crystallography Open Database"}, "defect_in_r²SCAN": {"supercell_vectors_Å": [[-8.085, 0.0, 8.085], [0.0, 8.085, 8.085], [-8.085, 8.085, 0.0]], "the_16_nearest_atoms_from_the_guest_by_charge_Å": {"+2": [["S", 1.48, 1.39, 1.48], ["S", -1.47, 1.4, -1.48], ["S", 1.43, -1.5, -1.42], ["S", -1.41, -1.5, 1.44], ["Zn", 0.07, 2.72, -2.78], ["Zn", -2.78, 2.72, 0.07], ["Zn", -0.06, 2.72, 2.78], ["Zn", 2.78, 2.72, -0.06], ["Zn", -2.75, 0.0, 2.77], ["Zn", 2.77, 0.0, -2.76], ["Zn", -2.77, -0.13, -2.77], ["Zn", 2.78, -0.13, 2.78], ["Zn", -2.75, -2.81, -0.06], ["Zn", -0.07, -2.81, -2.75], ["Zn", 2.76, -2.81, 0.08], ["Zn", 0.08, -2.82, 2.76]], "+1": [["S", 1.49, -1.54, -1.47], ["S", -1.52, 1.47, -1.52], ["S", 1.53, 1.46, 1.53], ["S", -1.48, -1.54, 1.5], ["Zn", 0.05, 2.71, -2.75], ["Zn", -2.75, 2.71, 0.05], ["Zn", 2.76, 2.71, -0.03], ["Zn", -0.03, 2.71, 2.77], ["Zn", 2.75, -0.02, -2.73], ["Zn", -2.75, -0.09, -2.74], ["Zn", -2.75, -0.02, 2.76], ["Zn", -0.03, -2.78, -2.73], ["Zn", 2.75, -0.09, 2.76], ["Zn", -2.74, -2.79, -0.02], ["Zn", 2.74, -2.78, 0.05], ["Zn", 0.04, -2.79, 2.76]], "0": [["S", -1.69, -1.39, 1.59], ["S", 1.46, 1.72, 1.49], ["S", 1.59, -1.41, -1.68], ["S", -1.53, 1.67, -1.5], ["Zn", 2.7, -2.56, -0.03], ["Zn", -0.07, -2.55, 2.73], ["Zn", -0.06, -2.56, -2.78], ["Zn", 2.66, 0.18, 2.7], ["Zn", -2.82, -2.56, -0.02], ["Zn", -2.77, 0.17, -2.73], ["Zn", 2.71, 0.23, -2.8], ["Zn", -2.83, 0.22, 2.74], ["Zn", 2.67, 2.92, -0.05], ["Zn", -0.09, 2.91, 2.7], ["Zn", -0.03, 2.9, -2.74], ["Zn", -2.77, 2.9, 0.0]]}}}, "notes": {"on all the methods": ["Charges from +2 to 0 were calculated, in a supercell of 54 atoms whose images lie 11.4 Å apart. There, at one mean-value k-point, away from Γ, VASP relaxed 23 defect structures with PBEsol, and then, with r²SCAN, the best at each charge that the defect held. A relaxation stops, often at its first step in the second functional, once it is predicted to gain under 4 meV more in the first or 8 meV in the second (16 after its first step), and that gain is counted. One that runs out of steps may have up to 50 meV left. The size correction (after Kumagai and Oba) uses a static permittivity of 8.5. Of the structures in PBEsol, 12 began from random distortions, at charges of +2, +1 and 0. Where PBEsol left other forms near the best there, the lowest few were relaxed in r²SCAN too. That stage found no clearly lower state that is counted.", "Spin–orbit coupling is left out, and could move a level in the 6p shell of Pb by half an eV or more, though hardly one in its 6s shell. No run was made at a negative charge, since the search stops where PBEsol shows no level of the defect's own for more electrons, so such a state isn't ruled out.", "Only the nearest neighbours are listed, so longer bonds may be left out.", "Every value leaves out spin–orbit coupling, which in r²SCAN narrows the host's gap by 0.02 eV (1%).", "The host was relaxed with its symmetry kept. On a coarser k-mesh that both codes took, VASP's gap with the supercell's PAW files differs from our DFT code's in HSE06 by −0.023 eV (−0.7%), and in DD-RSH-CAM by −0.018 eV (−0.4%).", "DD-RSH-CAM's share of exact exchange comes from the electronic permittivity in r²SCAN, and wasn't made self-consistent. Fitted to the screening in the random-phase approximation on r²SCAN's bands, its inverse range is 1.30 Å⁻¹.", "The search can still miss a lower structure. In 91 settled defects of a random sample, twelve further random starting structures at each charge that they held lowered the least energy at some Fermi level by over 0.1 eV in 11, in r²SCAN's first supercell. The median of those falls was 0.4 eV (17% of the gap), and the largest 1.9 eV. Counting unstable charges too, 27 of 424 states fell by over 0.1 eV. This record's values include no such further random structures.", "To scale any error here, 0.1 eV is 3% of this crystal's gap in HSE06. The tests and other runs of ours that the methods' notes cite mostly used earlier builds of the programs."], "on r²SCAN": ["Aligned by the mean electrostatic potential, HSE06's valence-band top lies 0.45 eV below r²SCAN's, and its conduction-band bottom 0.22 eV above r²SCAN's, whose gap is 2.70 eV with the supercell's settings. Unless it is said below, a deep level stays put while those edges move, so its depth changes by that edge's shift.", "With r²SCAN, VASP also relaxed the states that are stable or nearly so in a larger supercell, of 128 atoms whose images lie 15.2 Å apart, and corrected them likewise. That changed their energies by +0.02 eV at +2, −0.06 eV at +1 and −0.18 eV at 0. The results include those changes, while the structures and the relaxation that follows a capture are the first cell's. Any other charge takes the change of the nearest one that was repeated. Counting from the valence-band top, the first cell alone gave (+2/+1) at 0.64 eV; (+1/0) at 1.30 eV. A still larger cell might move (+1/0) and the formation energy by up to as much again, either way.", "At a charge of +2, it has 4 S at 2.52 Å, where Zn had 4 S at 2.33 Å. At a charge of +1, with one unpaired electron and 91% of the atoms' spin on four S and one Pb, it has 4 S at 2.61 Å, where Zn had 4 S at 2.33 Å. At a charge of 0, it has 4 S at 2.71 Å, where Zn had 4 S at 2.33 Å.", "Of that relaxation, 0.12 eV is the correction for the cell's size, mostly for the ions' polarisation beyond it. The motion and its forces are only those within the cell. By the forces that set off that motion, the phonons' mean energy is 38 meV, and so the Huang–Rhys factor is 12. That makes the band 0.31 eV wide at half its height in the cold, and 0.39 eV at 300 K. The two states' parabolas cross 1.7 eV up, which is the classical barrier to capture without light. Any error in HSE06's gap passes into these energies. Stiff modes rule the phonons' mean energy, so the Huang–Rhys factor is a lower bound. In our tests of an earlier version of this method in GaN, emission peaks were 0.15 to 0.9 eV too low, or 4 to 26% of its gap.", "With the Fermi level less than 0.05 eV above the valence-band top its energy is below zero, so it would form until it had pushed the Fermi level back.", "HSE06 often makes so wide a gap too narrow, by a few tenths of an eV or, in the widest, by over 2 eV, so levels may lie further from one edge or both than is given, and one just inside the true gap may be missed. The edges' error also passes into the formation energies of charged states, and of those with a shallow or localised carrier.", "The chemical potentials rest on energies at 0 K in r²SCAN, by our DFT code, of the elements, the host and any competing phases, each relaxed within its symmetry and searched for lower magnetic states in small cells. Those phases were picked from lists of known and predicted crystals by earlier calculations and learned potentials' estimates, so one may have been missed. Unmeasured cells that seem to be only the host with a little of the guest weren't counted.", "The formation energy depends only on the difference between the two chemical potentials, and other pairs may give the same."], "on HSE06": ["Our DFT code then relaxed the perfect cell and three of the defect's structures in HSE06, on the same lattice. The perfect cell's atoms hardly moved. The valence-band top is the perfect cell's highest level, moved by HSE06's step from its k-point to the true top, and the gap of 3.4 eV is HSE06's by our DFT code.", "At each structure's end our DFT code searched for a lower electronic state, with the net spin free. The atoms were held in that search, so it can miss a state that is lower only once they have moved. For the states that count it found none more than 0.03 eV lower.", "With r²SCAN, VASP also relaxed the states that are stable or nearly so in a larger supercell, of 128 atoms whose images lie 15.2 Å apart, and corrected them likewise. That changed their energies by +0.02 eV at +2, −0.06 eV at +1 and −0.18 eV at 0. HSE06 wasn't run in that cell, and its energies at those charges are given the same changes. A still larger cell might move a level by up to as much again, either way. Any other charge takes the change of the nearest one that was repeated.", "As the Fermi level rises through the gap, the defect's charge goes from +2 to +1, then 0. (+2/+1) lies 0.65 eV above the valence-band top and 2.73 eV below the conduction-band bottom. (+1/0) lies 1.20 eV above the valence-band top and 2.18 eV below the conduction-band bottom. No negative state was found to be stable in the gap.", "Counting from the valence-band top, the study from r²SCAN's energies, in the same gap, has (+2/+1) at 0.55 eV; (+1/0) at 1.18 eV.", "At a charge of +2, it has 4 S at 2.50 Å, where Zn had 4 S at 2.33 Å. At a charge of +1, with one unpaired electron and 85% of the atoms' spin on four S and one Pb, it has 4 S at 2.59 to 2.61 Å, where Zn had 4 S at 2.33 Å. At a charge of 0, it has 4 S at 2.69 Å, where Zn had 4 S at 2.33 Å.", "The defect's own relaxation in HSE06 gained 0.02 eV at +2, 0.00 eV at +1 and 0.01 eV at 0.", "At a charge of +1 the defect can capture an electron from the conduction-band bottom, which frees 2.18 eV. The atoms then move, by 4.2 amu^½ Å in mass-weighted distance, and give 0.46 eV to phonons, so the emission peaks at 1.71 eV. Of that relaxation, 0.12 eV is the correction for the cell's size, mostly for the ions' polarisation beyond it. The motion and its forces are only those within the cell. By the forces that set off that motion, the phonons' mean energy is 37 meV, and so the Huang–Rhys factor is 12. That makes the band 0.31 eV wide at half its height in the cold, and 0.39 eV at 300 K. The two states' parabolas cross 1.6 eV up, which is the classical barrier to capture without light. Any error in HSE06's gap passes into these energies. Stiff modes rule the phonons' mean energy, so the Huang–Rhys factor is a lower bound. This hybrid's light, as it's calculated here, wasn't checked against measurement.", "HSE06 often makes so wide a gap too narrow, by a few tenths of an eV or, in the widest, by over 2 eV, so levels may lie further from one edge or both than is given, and one just inside the true gap may be missed."], "on DD-RSH-CAM": ["Our DFT code then relaxed the perfect cell and three of the defect's structures in DD-RSH-CAM, on the same lattice. The perfect cell's atoms hardly moved. The valence-band top is the perfect cell's highest level, moved by DD-RSH-CAM's step from its k-point to the true top, and the gap of 4.1 eV is DD-RSH-CAM's by our DFT code. DD-RSH-CAM's share of exact exchange falls from 100% at short range to 18% at long range, which is the inverse of the crystal's electronic permittivity, and is half way between at 0.4 Å.", "At each structure's end our DFT code searched for a lower electronic state, with the net spin free. The atoms were held in that search, so it can miss a state that is lower only once they have moved. For the states that count it found none more than 0.03 eV lower.", "With r²SCAN, VASP also relaxed the states that are stable or nearly so in a larger supercell, of 128 atoms whose images lie 15.2 Å apart, and corrected them likewise. That changed their energies by +0.02 eV at +2, −0.06 eV at +1 and −0.18 eV at 0. DD-RSH-CAM wasn't run in that cell, and its energies at those charges are given the same changes. A still larger cell might move a level by up to as much again, either way. Any other charge takes the change of the nearest one that was repeated.", "As the Fermi level rises through the gap, the defect's charge goes from +2 to +1, then 0. (+2/+1) lies 1.17 eV above the valence-band top and 2.92 eV below the conduction-band bottom. (+1/0) lies 1.70 eV above the valence-band top and 2.39 eV below the conduction-band bottom. No negative state was found to be stable in the gap.", "Counting from the valence-band top, the study from r²SCAN's energies, in HSE06's gap of 3.4 eV, has (+2/+1) at 0.55 eV; (+1/0) at 1.18 eV.", "At a charge of +2, it has 4 S at 2.49 Å, where Zn had 4 S at 2.33 Å. At a charge of +1, with one unpaired electron and 85% of the atoms' spin on four S and one Pb, it has 4 S at 2.59 Å, where Zn had 4 S at 2.33 Å. At a charge of 0, it has 4 S at 2.69 Å, where Zn had 4 S at 2.33 Å.", "The defect's own relaxation in DD-RSH-CAM gained 0.04 eV at +2, 0.01 eV at +1 and 0.02 eV at 0.", "At a charge of +1 the defect can capture an electron from the conduction-band bottom, which frees 2.39 eV. The atoms then move, by 4.7 amu^½ Å in mass-weighted distance, and give 0.50 eV to phonons, so the emission peaks at 1.89 eV. Of that relaxation, 0.12 eV is the correction for the cell's size, mostly for the ions' polarisation beyond it. The motion and its forces are only those within the cell. By the forces that set off that motion, the phonons' mean energy is 37 meV, and so the Huang–Rhys factor is 13. That makes the band 0.32 eV wide at half its height in the cold, and 0.41 eV at 300 K. The two states' parabolas cross 1.8 eV up, which is the classical barrier to capture without light. Any error in DD-RSH-CAM's gap passes into these energies. Stiff modes rule the phonons' mean energy, so the Huang–Rhys factor is a lower bound. This hybrid's light, as it's calculated here, wasn't checked against measurement."]}, "run_times": ["HSE06 single point, with a search for lower states, in our DFT code, 2 runs (54 atoms): 54 to 116 s each on 8 vCPUs (AMD EPYC).", "HSE06 relaxation, with a search for lower states, in our DFT code, 5 runs (54 atoms): 53 to 337 s each on 8 vCPUs (AMD EPYC, Intel Xeon).", "HSE06 band edges of the host in our DFT code (2 atoms): 4 s on 16 vCPUs (AMD EPYC).", "DD-RSH-CAM single point, with a search for lower states, in our DFT code, 2 runs (54 atoms): 74 to 165 s each on 8 vCPUs (AMD EPYC).", "DD-RSH-CAM relaxation, with a search for lower states, in our DFT code, 5 runs (54 atoms): 70 to 1,032 s each on 8 vCPUs (AMD EPYC, Intel Xeon).", "DD-RSH-CAM band edges of the host in our DFT code (2 atoms): 7 s on 16 vCPUs (AMD EPYC).", "HSE06 single point of a reference in our DFT code, 2 runs (1 to 2 atoms): 15 s each on 8 vCPUs (AMD EPYC).", "r²SCAN single point, with a search for lower states, in our DFT code, 4 runs (54 atoms): 31 to 119 s each on 8 vCPUs (AMD EPYC, Intel Xeon).", "r²SCAN single point of a reference in our DFT code, 2 runs (1 to 2 atoms): 3 to 6 s each on 8 vCPUs (AMD EPYC).", "G₀W₀ of the host in our DFT code (2 atoms): 7 s on 16 vCPUs (AMD EPYC).", "G₀W₀ of a doped supercell in our DFT code, 2 runs (54 atoms): 64 to 71 s each on 16 vCPUs (Intel Xeon)."]}